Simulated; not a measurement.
{"formula": "CsTlPbS2", "space_group": "C2/m", "property": "Bader charges", "method": {"name": "r²SCAN+rVV10, with Bader's analysis of the density", "program": "our DFT code", "known_error": "In our tests on over 100 crystals, our DFT code's and VASP's mean charges of an element differed by 0.01 e in the median, and by about 0.3 e at most, in perchlorates, where our DFT code's match a calculation with all the electrons."}, "notes": ["A Bader charge is not an oxidation state: in a salt it's usually smaller, and in an alloy it also counts how the atoms share the space.", "Our own script averages the atoms' charges, and gives any maximum of the density on a bond between two like atoms of a non-metal or metalloid to those atoms.", "The values leave out spin–orbit coupling.", "The remaining notes are on the crystal's structure and ground state.", "Without spin–orbit coupling, the gap in r²SCAN+rVV10 of a compound of Pb, Bi or Po can be far wider than the real one, as it is in PbTe and Bi₂Te₃.", "With spin–orbit coupling a gap in r²SCAN+rVV10 is usually too narrow, so it needn't be nearer the real one than the gap without."], "values": {"mean_charges_e": {"Cs": 0.78, "Tl": 0.46, "Pb": 0.91, "S": -1.07}, "mean_basin_volumes_Å3": {"Cs": 37.8, "Tl": 32.7, "Pb": 29.8, "S": 33.3}}, "structure": {"cell": {"a": 17.081, "b": 5.138, "c": 9.149, "beta": 122.24}, "sites": [["Cs", "4i", 0.1276, 0, 0.4598], ["Tl", "4i", 0.2422, 0, 0.1817], ["Pb", "4i", 0.445, 0, 0.1353], ["S", "4i", 0.1235, 0, 0.8357], ["S", "4i", 0.3674, 0, 0.7983]], "relaxed_in": "r²SCAN+rVV10", "starting_structure": "a calculated one from the Alexandria database"}, "ground_state": {"method": "r²SCAN+rVV10", "program": "our DFT code", "energy_above_hull_meV_per_atom": 65, "magnetic_order": "none"}, "run_times": {"this_property": ["Our DFT code, r²SCAN+rVV10 single point with Bader charges (10 atoms, 135 k-points): 10 s on 16 vCPUs (Intel Xeon)."]}}